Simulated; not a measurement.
{"formula": "AgGaTe2", "space_group": "I-42d", "property": "the optical frequencies, with the atoms that move in each", "method": {"name": "lattice dynamics at Γ, starting from the crystal as relaxed in r²SCAN0", "program": "our DFT code", "run_in": "r²SCAN0", "as_run": ["Our DFT code calculated the vibrations at Γ by perturbation theory in r²SCAN0, for the relaxed crystal. The force constants come from a coarser k-mesh than usual, and are corrected by the change that r²SCAN shows between the two."], "in_general": "The harmonic frequencies at the zone centre of the primitive cell are calculated in the ground state's own method and magnetic order, for a metal or an insulator. They leave out the longitudinal shift, anharmonicity and the rest of the zone, so they can't show that a crystal is stable. Against 15 or more crystals' measurements, r²SCAN's and HSE06's highest frequency was typically 2 or 3% off, more if soft. Our DFT code gives the force constants, or VASP the forces on displaced atoms, from which our own scripts take them. The scripts impose the crystal's symmetry and the acoustic sum rule, and find the modes."}, "notes": ["Our DFT code calculated the vibrations at Γ by perturbation theory in r²SCAN0, for the relaxed crystal. The force constants come from a coarser k-mesh than usual, and are corrected by the change that r²SCAN shows between the two."], "values": {"lowest_optical_vibration_at_Γ_in_cm⁻¹": 33, "highest_vibration_at_Γ_without_the_longitudinal_shift_in_cm⁻¹": 210}, "structure": {"cell": {"a": 6.355, "c": 12.037}, "sites": [["Ag", "4a", 0, 0, 0], ["Ga", "4b", 0, 0, 0.5], ["Te", "8d", 0.2727, 0.25, 0.125]], "relaxed_in": "r²SCAN0", "starting_structure": "a measured one from the Crystallography Open Database"}, "notes_on_the_results": {"notes": ["Optical vibrations at Γ in cm⁻¹, each with the element that has the largest share of its kinetic energy: 33 (×2, 56% Ag), 56 (45% Ag), 58 (71% Ag), 71 (×2, 45% Te), 113 (×2, 55% Ag), 122 (100% Te), 130 (65% Te), 131 (56% Te), 131 (100% Te), 133 (×2, 60% Te), 149 (100% Te), 202 (×2, 59% Ga), 203 (56% Ga), 208 (77% Ga), 210 (×2, 77% Ga). In a polar crystal these are the transverse frequencies.", "Each element's frequency in cm⁻¹, if one of its atoms moved in every primitive cell, all in step, with the other atoms held, as a root mean square over sites and directions: Ag 87, Ga 175 and Te 127. The root mean square of all the frequencies at Γ, with the three acoustic ones as zero, is 133 cm⁻¹."]}, "run_times": {"this_calculation": ["Our DFT code, r²SCAN0 DFPT Γ-point phonons with their ground state (8 atoms, 3×3×3 k-mesh): 6.5 min on 16 vCPUs (AMD EPYC).", "Our DFT code, r²SCAN DFPT Γ-point phonons with their ground state (8 atoms, 3×3×3 k-mesh): 1.9 min on 4 vCPUs (AMD EPYC).", "Our DFT code, r²SCAN DFPT Γ-point phonons with their ground state (8 atoms, 5×5×5 k-mesh): 2.0 min on 16 vCPUs (AMD EPYC).", "Together these used 2.4 vCPU-hours."]}}